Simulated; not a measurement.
{"formula": "C12H32Cl2MgN4O6", "space_group": "P-1", "property": "effective masses", "method": {"name": "r²SCAN+rVV10 without spin–orbit coupling or phonons, as the bare bands' conductivity masses, averaged over each edge's carriers at 300 K", "program": "The DFT code and BoltzTraP2 26.3.1"}, "notes": ["A carrier's mass is the harmonic mean over directions.", "The distance to the next band is the least at one k-point, among the states within 0.1 eV of the edge.", "A density-of-states mass gives the effective density of states at 300 K, and can lie under the conductivity mass where a band isn't parabolic.", "Coordinates of k are in the reciprocal axes of the conventional cell.", "The remaining notes are on the crystal's structure and ground state.", "In a crystal of molecules, the gap in r²SCAN+rVV10 was typically 35 to 45% narrower than by G₀W₀ in our tests."], "caution": "Some of these results are doubtful; see the notes after them.", "structure": {"cell": {"a": 7.847, "b": 7.966, "c": 8.748, "alpha": 90.56, "beta": 90.47, "gamma": 111.9}, "sites": [["N", "2i", 0.1028, 0.2206, 0.5593], ["N", "2i", 0.4664, 0.7589, 0.8022], ["H", "2i", 0.0453, 0.8174, 0.6474], ["H", "2i", 0.0648, 0.3571, 0.0861], ["H", "2i", 0.096, 0.8265, 0.2799], ["H", "2i", 0.076, 0.4106, 0.4062], ["H", "2i", 0.1088, 0.7174, 0.0216], ["H", "2i", 0.1271, 0.7202, 0.4936], ["H", "2i", 0.1953, 0.5709, 0.8134], ["H", "2i", 0.2631, 0.1075, 0.4351], ["H", "2i", 0.3125, 0.5666, 0.6415], ["H", "2i", 0.3092, 0.9196, 0.789], ["H", "2i", 0.3489, 0.3466, 0.447], ["H", "2i", 0.362, 0.2187, 0.6108], ["H", "2i", 0.3783, 0.354, 0.0804], ["H", "2i", 0.3691, 0.4771, 0.8115], ["H", "2i", 0.4282, 0.9091, 0.6195], ["H", "2i", 0.4495, 0.961, 0.219], ["Mg", "1a", 0, 0, 0], ["C", "2i", -0.005, 0.2768, 0.4498], ["C", "2i", 0.0365, 0.1623, 0.6963], ["C", "2i", 0.28, 0.2229, 0.5109], ["C", "2i", 0.3276, 0.5831, 0.7659], ["C", "2i", 0.3827, 0.2255, 0.12], ["C", "2i", 0.4374, 0.9165, 0.7447], ["O", "2i", 0.0303, 0.7554, 0.9531], ["O", "2i", 0.1164, 0.102, 0.7919], ["O", "2i", 0.2529, 0.0787, 0.0972], ["Cl", "2i", 0.2567, 0.6061, 0.1741]], "relaxed_in": "r²SCAN+rVV10", "starting_structure": "a measured one from the Crystallography Open Database"}, "values": {"electron_mass_mₑ": 2.9, "electron_masses_by_direction_mₑ": {"at 21° from [10−1]": 2.5, "at 19° from [111]": 2.9, "at 15° from b": 3.6}, "electron_density_of_states_mass_mₑ": 2.6, "effective_density_of_conduction_states_at_300_K_per_cm3": 1e+20, "conduction_bottom_at": "zone-boundary point k = (0.5, 0, 0)", "distance_to_the_next_conduction_band_eV": 0.16, "hole_mass_mₑ": 13, "hole_masses_by_direction_mₑ": {"at 19° from b": 6.9, "at 7° from [10−1]": 20, "at 10° from [111]": 34}, "hole_density_of_states_mass_mₑ": 11, "effective_density_of_valence_states_at_300_K_per_cm3": 8.7e+20, "valence_top_at": "Γ", "distance_to_the_next_valence_band_eV": 0.02}, "ground_state": {"method": "r²SCAN+rVV10", "program": "dft", "energy_above_hull_meV_per_atom": 122, "magnetic_order": "none"}, "notes_on_the_results": {"notes": ["HSE06 puts the valence top at zone-boundary point k = (0, 0, 0.5), so the holes' masses may differ from these."], "on_the_method": {"known_error": "We have no test on crystals of molecules or on bands as narrow as its holes', whose masses depend strongly on the functional, and whose real carriers often hop as small polarons."}}, "run_times": {"this_property": ["r²SCAN+rVV10 single point with band energies, 5 runs (57 atoms, 3×3×3 k-mesh): from 11 s (bands at 14 k-points) to 49 s (bands at 320 k-points) on 16 vCPUs (AMD EPYC), summing to 2.4 min.", "BoltzTraP2, band interpolation and Boltzmann transport (57 atoms, 12 bands, 346 irreducible k-points): 9 s on 4 vCPUs (AMD EPYC).", "Together these used 39 vCPU-minutes."]}}